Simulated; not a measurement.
{"formula": "Tb11In6Ge4", "space_group": "I4/mmm", "property": "electric field gradients and quadrupole couplings", "method": {"name": "r²SCAN", "program": "our DFT code", "known_error": "In our tests on 74 crystals, 83 quadrupole couplings of various elements lay typically 10% from the measured ones, and within 25% four times in five, though small ones can be far off."}, "notes": ["The gradients are for atoms at rest. Vzz is the tensor's principal value of largest size. A coupling is the size of eQVzz/h, for the isotope's tabulated quadrupole moment Q (Stone, IAEA, INDC(NDS)-0833, 2021). A site's number counts its element's sites in the structure's order.", "Spin–orbit coupling is left out, which can move the gradients at and beside In. In our tests it moved some heavy elements' by next to nothing, and Bi's in Bi₂Se₃ by over half.", "In our tests on five metals of lanthanides with 4f in the core, each relaxed in both codes, our DFT code's and VASP's gradients at atoms other than the lanthanide and Pt differed by up to a quarter, and small ones and their asymmetries by more.", "Any hyperfine field from the 4f moments of Tb is left out.", "The remaining notes are on the crystal's structure and ground state.", "Tb is calculated as trivalent, with its 4f electrons held in the core, so their moment and levels are left out. Its PAW file is pslibrary's, regenerated with an added f projector that was set by agreement with VASP."], "caution": "Some of these results are doubtful; see the notes after them.", "values": {"sites": {"Tb1": {"Vzz_1e21_V_per_m2": null}, "Tb2": {"Vzz_1e21_V_per_m2": null}, "Tb3": {"Vzz_1e21_V_per_m2": null}, "Tb4": {"Vzz_1e21_V_per_m2": null}, "In1": {"Vzz_1e21_V_per_m2": 3.22, "asymmetry": 0.57, "Vzz_axis": "at right angles to c", "isotope": "115In", "quadrupole_coupling_size_MHz": 60.1, "highest_NQR_line_MHz": 9.75}, "In2": {"Vzz_1e21_V_per_m2": 16.4, "asymmetry": 0.16, "Vzz_axis": "towards a neighbouring In", "isotope": "115In", "quadrupole_coupling_size_MHz": 307, "highest_NQR_line_MHz": 51.0}, "Ge1": {"Vzz_1e21_V_per_m2": -1.64, "asymmetry": 0.0, "isotope": "73Ge", "quadrupole_coupling_size_MHz": 7.78, "highest_NQR_line_MHz": 1.3}, "Ge2": {"Vzz_1e21_V_per_m2": 5.31, "asymmetry": 0.0, "isotope": "73Ge", "quadrupole_coupling_size_MHz": 25.1, "highest_NQR_line_MHz": 4.19}, "Ge3": {"Vzz_1e21_V_per_m2": 2.86, "asymmetry": 0.74, "isotope": "73Ge", "quadrupole_coupling_size_MHz": 13.6, "highest_NQR_line_MHz": 2.16}}}, "structure": {"cell": {"a": 11.528, "c": 16.298}, "sites": [["Tb", "4e", 0, 0, 0.3337], ["Tb", "8h", 0.1687, 0.1687, 0], ["Tb", "16n", 0, 0.25, 0.1874], ["Tb", "16n", 0, 0.3453, 0.3996], ["In", "8h", 0.3718, 0.3718, 0], ["In", "16m", 0.2062, 0.2062, 0.3294], ["Ge", "4d", 0, 0.5, 0.25], ["Ge", "4e", 0, 0, 0.1222], ["Ge", "8i", 0.3461, 0, 0]], "relaxed_in": "r²SCAN", "starting_structure": "a calculated one from the Materials Project"}, "ground_state": {"method": "r²SCAN", "program": "our DFT code", "energy_above_hull_meV_per_atom": 0, "magnetic_order_without_4f_moments": "none"}, "notes_on_the_results": {"notes": ["In 10²¹ V/m², Vzz comes out as +4.78 (asymmetry 0.00) at Tb1, −18.4 (asymmetry 0.00) at Tb2, +4.1 (asymmetry 0.99) at Tb3 and +10.1 (asymmetry 0.00) at Tb4. That isn't given as a value, since the 4f electrons are frozen as a round shell, which leaves out their own gradient.", "By Löwdin's projections, In1's p orbital along the axis of Vzz holds 0.74 electrons, and the two across it 0.79 each on average; In2's p orbital along the axis of Vzz holds 0.65 electrons, and the two across it 0.94 each on average. These counts move charge from anions to cations, so they compare only between sites with like neighbours, and to about 0.03 electron. In our tests such counts followed large changes of a gradient, but not always those of about 10%.", "At Ge1, Ge2 and Ge3, a coarser mesh of k-points may change the gradient by up to a quarter, or by 0.04 × 10²¹ V/m² where it is small.", "Where the asymmetry is near 1, Vzz's sign and axis say little."]}, "run_times": {"this_property": ["Our DFT code, r²SCAN single point with electric field gradients, 2 runs (42 atoms): 39 s (5×5×5 k-mesh) and 45 s (75 k-points) on 16 vCPUs.", "Our DFT code, r²SCAN single point (42 atoms, 5×5×5 k-mesh): 2.4 min on 16 vCPUs (Intel Xeon).", "Together these used 61 vCPU-minutes."]}}